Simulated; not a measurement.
{"formula": "La3RuPt2Sn3", "space_group": "P-62m", "property": "Mössbauer parameters", "of": {"nucleus": "119Sn"}, "method": {"name": "r²SCAN", "program": "dft", "known_error": "In our tests its isomer shifts missed 27 measured ones by 0.12 mm/s on average, and its splittings were typically a quarter off, and too large for tin(II)."}, "notes": ["The parameters are for atoms at rest. Velocities are for the γ ray of 23.87 keV. The splitting has the sign of eQVzz, for the excited level's tabulated quadrupole moment Q of −132 mb (Stone, IAEA, INDC(NDS)-0833, 2021).", "The isomer shift is against CaSnO₃ or SnO₂, from the density at the nucleus by a straight line that is fitted to the measured shifts of 27 sites. How well it ranks similar crystals hasn't been tested.", "Spin–orbit coupling is left out, which can move the gradients at and beside Pt and Sn. In our tests it moved some heavy elements' by next to nothing, and Bi's in Bi₂Se₃ by over half."], "values": {"sites": {"Sn": {"isomer_shift_mm_per_s": 1.79, "quadrupole_splitting_mm_per_s": 1.21, "Vzz_1e21_V_per_m2": -14.5, "asymmetry": 0.23, "Vzz_axis": "along c"}}}, "structure": {"cell": {"a": 7.612, "c": 4.235}, "sites": [["La", "3f", 0.4137, 0, 0], ["Ru", "1a", 0, 0, 0], ["Pt", "2d", "1/3", "2/3", 0.5], ["Sn", "3g", 0.7587, 0, 0.5]], "relaxed_in": "r²SCAN", "starting_structure": "a guess, made by putting other elements into another crystal's structure, and relaxing or resizing it with learned potentials"}, "ground_state": {"method": "r²SCAN", "program": "dft", "energy_above_hull_meV_per_atom": 0, "magnetic_order": "none"}, "notes_on_the_results": {"notes": ["By Löwdin's projections, Sn's valence shell holds 1.36 s and 2.81 p electrons, of which the p orbital along the axis of Vzz holds 1.02 electrons, and the two across it 0.90 each on average. These counts move charge from anions to cations, so they compare only between sites with like neighbours, and to about 0.03 electron. In our tests an imbalance of under 0.2 electron followed the gradient poorly. In a few test crystals an s electron was worth about +3.6 mm/s of shift, and a p electron −0.4."]}, "run_times": {"this_property": ["r²SCAN single point with electric field gradients (9 atoms, 2,299 k-points): 26 s on 16 vCPUs (AMD EPYC).", "r²SCAN single point with electric field gradients (9 atoms, 1,215 k-points): 51 s on 4 vCPUs (AMD EPYC).", "r²SCAN single point (9 atoms, 588 k-points): 48 s on 4 vCPUs (AMD EPYC).", "Together these used 14 vCPU-minutes."]}}